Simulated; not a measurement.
{"formula": "VSe2", "space_group": "P-3m1", "property": "plasma frequency and Fermi velocity", "method": {"name": "r²SCAN+rVV10", "program": "The DFT code and BoltzTraP2 26.3.1", "known_error": "In our tests on 28 metals, its plasma frequencies missed the measured ones by 13% in the median and were mostly too high, most of all in the magnets Fe and FeSn, at 1.7 and 2.6 times the measured."}, "notes": ["BoltzTraP2 interpolated the bands from 1027 irreducible k-points. The sums over the Fermi surface are at 300 K, without spin–orbit coupling. The plasma frequency is Drude's, unscreened. All electrons are taken to have one mean free path λ, which isn't calculated. Correlations that make electrons heavier are left out.", "These are the figures of the magnetic order that is given, and can change much with that order.", "The remaining notes are on the crystal's structure and ground state.", "Without a U, r²SCAN+rVV10 can turn an insulating sulfide or selenide with moments into a metal, as r²SCAN did GaV₄S₈ in our tests, though most such metals had no gap in HSE06 either.", "r²SCAN+rVV10 can give a metal moments that are too large, or that the real one lacks, and can choose the wrong order."], "caution": "The crystal's structure or ground state is in some doubt; see the notes after the results.", "values": {"plasma_frequency_eV": 1.63, "rms_fermi_velocity_1e5_m_per_s": 2.11, "resistivity_times_mean_free_path_1e-16_ohm_m2": 61.1, "lowest_plasma_frequency_eV": 0.47, "highest_plasma_frequency_eV": 1.97, "resistivity_times_mean_free_path_along_best_axis_1e-16_ohm_m2": 43.9, "resistivity_times_mean_free_path_along_worst_axis_1e-16_ohm_m2": 282, "spin_polarisation_of_current_percent": -57}, "structure": {"cell": {"a": 3.407, "c": 6.127}, "sites": [["V", "1a", 0, 0, 0], ["Se", "2d", "1/3", "2/3", 0.2498]], "relaxed_in": "r²SCAN+rVV10", "starting_structure": "a calculated one from the Materials Project"}, "ground_state": {"method": "r²SCAN+rVV10", "program": "dft", "energy_above_hull_meV_per_atom": 11, "magnetic_order": "ferromagnetic", "kind_of_order_is_decided_in_this_method": false}, "notes_on_the_results": {"notes": ["The plasma frequency is 1.97 eV in the ab plane and 0.47 along c, with a root mean square of 1.63.", "The resistivity times λ is 43.9 × 10⁻¹⁶ Ω m² in the ab plane and 282 along c, with a harmonic mean of 61.1.", "The mean plasma frequency is 0.76 eV for the majority spin and 1.45 eV for the minority spin, which add in squares. In these sums the two spins have 0.43 and 0.04 states per eV and atom, with root-mean-square velocities of 1.02 and 6.58 × 10⁵ m/s. With one relaxation time, the current's spin polarisation is 57%, in favour of the minority spin.", "The remaining notes are on the crystal's structure and ground state.", "Another structure of this formula, one built by analogy with a form of TaSe₂, in space group R3m, lies 5 meV per atom below the crystal.", "The magnetic order is undecided, since the lowest states are too close to rank with confidence."]}, "run_times": {"this_property": ["r²SCAN+rVV10 single point with band energies, 5 runs (3 atoms, 4,608 k-points, spin-polarised): from 23 s (bands at 320 k-points) to 35 s (bands at 1,027 k-points) on 16 vCPUs, summing to 2.5 min.", "BoltzTraP2, band interpolation and Boltzmann transport, 3 runs (3 atoms, 7 bands): from 6 s (161 irreducible k-points) to 13 s (1,027 irreducible k-points) on 4 vCPUs (AMD EPYC), summing to 25 s.", "Together these used 41 vCPU-minutes."]}}